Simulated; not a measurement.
{"subject": "A step of wet etching: the Al–N bond of Al(OH)₂(H₂O)–NHAl(OH)₂(H₂O), attacked in water by NH₃, with 3 further water molecules", "context": "The cluster is a free molecule that stands for one site of AlN, with no lattice to hold it. A metal starts with at most four neighbours here, fewer than it has in many solids, and so may react far more easily than its film. Its levels include its uptake of water, which is taken to be fast, so they aren't like for like with a nonmetal's. It can take up only the case's own few waters, which it shares with any second metal, so it may still have too few. The etchant is met in ammonia and the SC-1 clean. Clusters and etchants are crossed systematically, so this needn't be a workable etch, and one step's rate isn't a film's etch rate.", "cluster_smiles": "[OH][Al]([OH])(<-[OH2])[NH:2][Al:1]([OH])([OH])<-[OH2]", "etchant_smiles": "[NH3:3]", "numbered_atoms": "1 is the centre, 2 leaves it, and 3 or an atom like it attacks. Protons on N, O, S and halogens are free to move, so the names are of the starting forms.", "total_charge": 0, "method": {"search": "A learned potential (OrbMol-v2), with a correction for the solvent that we fitted to DFT, searched at random for the complexes, intermediates and saddles, with protons passing directly or by way of the other molecules. It kept only paths on which the named etchant breaks the named bond, though a water may bind the centre too, and which leave the cluster's other bonds whole. So an attack by another of the molecules, on another bond or on a capping group may be faster. It also left out structures with a further bridge to a metal, which can be much lower. Most of that search ran on a quicker network that we taught to copy the potential, which then refined the lowest. A second search tried more of the waters on each metal, and other ways of sharing them and their protons, at the minima and saddles of the likelier paths, and a third did so again at those that then seemed to decide the barrier. DFT converged those that seemed clearly lower, and ωB97M-V chose among them. B3LYP-D4 binds each of a metal's ligands about 10 kJ/mol more weakly than ωB97M-V. That, and its liking for H₃O⁺, were then allowed for in choosing those forms, the paths and the side wells. All structures are closed shells, so no path by way of radicals, or of the solid's own electrons and holes, was searched.", "structures_and_vibrations": "B3LYP-D4 in PySCF, in a C-PCM continuum of water with SMD's radii (but at least 2 Å for metals), then converged the lowest candidates, followed each saddle downhill to both its ends by relaxations in short steps, and gave the vibrations, by differences of its forces. Its basis is def2-SVP on H to F, and def2-TZVP on heavier atoms without the main groups' f functions, with diffuse functions on N, chalcogens and halogens. Every structure, vibration and energy here is from DFT or beyond. ", "energies": "Final energies are single points by PySCF, in the def2-TZVPD basis with density fitting, in SMD's continuum of water at 25 °C, with SMD18's radii for Br and I and at least 2 Å for each metal. Elements past Kr have def2's scalar-relativistic core potentials, and there is no other relativity, no spin–orbit coupling and no counterpoise correction. The second continuum is C-PCM, with 1.2 times the van der Waals radii (1.32 Å for H, and at least 2.4 Å for metals) and no surface tensions. The values in a vacuum are on the same structures. There most ions with two or more negative charges don't bind their last electrons, which only the basis holds in. CCSD(T) is a composite estimate of its basis limit in a vacuum, with ωB97M-V's solvation energy added: Hartree–Fock in quadruple zeta, MP2's correlation extrapolated from triple and quadruple zeta (both by PySCF), and Psi4's DLPNO-CCSD(T) less its local MP2 in triple zeta, with its normal cut-offs, but for a tight one on pairs and looser ones on triples. The bases are jun-cc-pV(n+d)Z for H, B to F and Al to Cl, cc-pwCVnZ for the d block, and aug-cc-pwCVnZ less its highest diffuse shell for the heavier p block, with core potentials from Cu on. The d block's outer cores and the heavier p block's d shells are correlated, and other cores are frozen. On 14 small reactions of ours, the local approximation was 0.014 eV (0.6% of their mean size) from canonical CCSD(T) on average, and at most 0.04 eV (3%), and bound every complex a little too weakly.", "charges_and_bond_orders": "Charges, Wiberg's bond orders (both in intrinsic atomic orbitals) and frontier levels are ωB97M-V's in SMD. Atoms are numbered by their lines in that point's own structure, and angles are in degrees.", "free_energies": "A free energy adds to each method's energy the zero-point and thermal terms of a rigid rotor and harmonic oscillator, with Grimme's free-rotor entropy for soft modes, at 1 mol/L. Each state is the lowest arrangement that was found for it, with no symmetry number or entropy of conformers, so values are for one bond. Changes of conformer and of hydrogen bonds, the moves of protons away from an intermediate's centre or within the reactants' and products' complexes, and a metal's uptake of water are all taken to be fast.", "barriers_and_rates": "The barrier is the largest rise in free energy along the path, from the separate reactants, their complex, or any intermediate that is reached before that rise's top. B3LYP-D4, with estimated thermal terms, judges which minima off the path are so reached. But where such a minimum seemed deep enough to raise the barrier, and its way in lay within about 30 kJ/mol of that top, ωB97M-V at 25 °C settles it for all methods. Every method's barrier is along the path that is lowest by ωB97M-V, which needn't be its own lowest. Rates are Eyring's, with no tunnelling or recrossing. The continuum is that of pure water at 25 °C at every temperature, which is a rough stand-in for a hot or concentrated bath, and its own entropy is counted in the energy. Bringing molecules together costs a gas's entropy here, so a barrier from the separate reactants probably grows too fast with temperature, by roughly 15 kJ/mol in 100 K, and these rates give no reliable activation energy."}, "known_errors": "These calculations missed their check against measurements, in every method. On 31 measured rates of molecules in water, ωB97M-V's barriers are 13 kJ/mol (17%) off on average, which is over a hundredfold in rate. It orders 49 of 53 clearly different pairs of molecules' rates rightly, but its differences are about as far off as the measured ones are large. Against 19 etch rates of Si, Ge and their compounds, each taken as one site's barrier, it's 27 kJ/mol (30%) off, and orders only 16 of 21 clear pairs rightly, so it doesn't predict selectivities. Its 22 activation energies are 30 kJ/mol (51%) too low on average. No molecule tested an oxidation, fluoride's attack on Si, or any bond of Si or Ge but Si–O, and nothing tested HfO₂, ZrO₂, a low-k film or any III–V compound but AlN. For metals, ωB97M-V's barriers are 15 kJ/mol (29%) too low on average for eight exchanges on dissolved Al and Ga. Against nine etch rates of metals' oxides they are 44 (54%) too low, and order only 8 of 14 clear pairs rightly. In our own tests, three new searches in place of the one, with an earlier and less thorough way of following them up, moved 102 barriers by 4 kJ/mol (6%) on average, 13 of them by over 10, and by at most 26. Converging and vibrating the structures again in a triple-zeta basis on every atom moved 21 smaller cases' barriers by 1.2 kJ/mol (1.4%) on average, and by at most 4. The forces leave out the grid's response. Adding it, on a finer grid, moved 34 structures' free energies by 0.3 kJ/mol on average (0.4% of a typical barrier), and by at most 3.", "separate_reactants": {"about": "The zero of every level is the cluster alone at 1 mol/L, and the etchant together with its waters at 1 mol/L, each in the continuum. The cluster's form has NH₂(Al)(Al) and OH(Al) in place of the named form's NH(Al)(Al) and OH₂(Al), since none was found that is clearly lower by ωB97M-V. Its metal has taken up no more water there, so the other levels include any that it then binds.", "cluster": {"centre": "Al6", "centre's_charge": 1.55, "centre's_neighbours": [{"atoms": "Al6–N5", "group": "NH₂(Al), which leaves", "length_ang": 1.929, "bond_order": 0.43, "charge": -1.07, "hydrogen_bonds_accepted": 0}, {"atoms": "Al6–O7", "group": "OH", "length_ang": 1.746, "bond_order": 0.65, "charge": -0.99, "hydrogen_bonds_accepted": 0, "angle_from_the_leaving_atom": 110}, {"atoms": "Al6–O8", "group": "OH", "length_ang": 1.745, "bond_order": 0.66, "charge": -0.99, "hydrogen_bonds_accepted": 0, "angle_from_the_leaving_atom": 112}, {"atoms": "Al6–O9", "group": "OH", "length_ang": 1.787, "bond_order": 0.53, "charge": -0.9, "hydrogen_bonds_accepted": 1, "angle_from_the_leaving_atom": 99}], "highest_filled_eV": -10.821, "lowest_empty_eV": 0.446}, "etchant_with_its_waters": {"molecules": "NH₃ + 3 H₂O", "highest_filled_eV": -10.594, "imaginary_modes_counted_as_real_per_cm": ["14i"]}}, "mechanism": "binding first: the metal takes a new group, beside its waters or in place of one, and the bond breaks afterwards", "lowest_path_found": [{"point": "the reactants' complex", "molecules": "Al₂H₈NO₆⁻ + NH₄⁺ + 3 H₂O", "free_energy_at_25_C_kJ_per_mol": {"ωB97M-V": -21.2, "PBE0-D3(BJ)": -27.4, "r²SCAN-D4": -27.9, "LC-ωPBE-D3(BJ)": -20.8, "ωB97M-V in C-PCM": -27.3}, "energy_without_thermal_terms_by_ωB97M-V_kJ_per_mol": -105.1, "centre": "Al6", "centre's_charge": 1.53, "centre's_neighbours": [{"atoms": "Al6–N5", "group": "NH₂(Al), which leaves", "length_ang": 1.917, "bond_order": 0.45, "charge": -1.06, "hydrogen_bonds_accepted": 0}, {"atoms": "Al6–O7", "group": "OH", "length_ang": 1.76, "bond_order": 0.62, "charge": -0.94, "hydrogen_bonds_accepted": 1, "angle_from_the_leaving_atom": 104}, {"atoms": "Al6–O8", "group": "OH", "length_ang": 1.763, "bond_order": 0.59, "charge": -0.95, "hydrogen_bonds_accepted": 1, "angle_from_the_leaving_atom": 111}, {"atoms": "Al6–O9", "group": "OH", "length_ang": 1.765, "bond_order": 0.6, "charge": -0.94, "hydrogen_bonds_accepted": 1, "angle_from_the_leaving_atom": 109}]}, {"point": "saddle 1", "what": "Between the two ends of its descents, Al6–N10 forms.", "unstable_mode_per_cm": "132i", "that_mode_mostly_changes": ["Al6–N10"], "free_energy_at_25_C_kJ_per_mol": {"ωB97M-V": 18.9, "PBE0-D3(BJ)": 15.6, "r²SCAN-D4": 12.6, "LC-ωPBE-D3(BJ)": 22.0, "ωB97M-V in C-PCM": 10.6}, "energy_without_thermal_terms_by_ωB97M-V_kJ_per_mol": -53.8, "centre": "Al6", "centre's_charge": 1.52, "centre's_neighbours": [{"atoms": "Al6–N5", "group": "NH₂(Al), which leaves", "length_ang": 1.908, "bond_order": 0.46, "charge": -1.06, "hydrogen_bonds_accepted": 0}, {"atoms": "Al6–O7", "group": "OH", "length_ang": 1.741, "bond_order": 0.66, "charge": -0.99, "hydrogen_bonds_accepted": 0, "angle_from_the_leaving_atom": 113}, {"atoms": "Al6–O8", "group": "OH", "length_ang": 1.756, "bond_order": 0.61, "charge": -0.94, "hydrogen_bonds_accepted": 1, "angle_from_the_leaving_atom": 110}, {"atoms": "Al6–O9", "group": "OH₂", "length_ang": 1.831, "bond_order": 0.44, "charge": -0.76, "hydrogen_bonds_accepted": 0, "angle_from_the_leaving_atom": 106}, {"atoms": "Al6–N10", "group": "NH₃", "length_ang": 3.146, "bond_order": 0.09, "charge": -0.85, "hydrogen_bonds_accepted": 1, "angle_from_the_leaving_atom": 78}]}, {"point": "intermediate 1", "what": "an intermediate with the bond whole, and a new group other than water on the metal", "molecules": "Al₂H₁₂N₂O₆ + 3 H₂O", "free_energy_at_25_C_kJ_per_mol": {"ωB97M-V": -15.6, "PBE0-D3(BJ)": -15.5, "r²SCAN-D4": -19.6, "LC-ωPBE-D3(BJ)": -14.9, "ωB97M-V in C-PCM": -21.2}, "energy_without_thermal_terms_by_ωB97M-V_kJ_per_mol": -101.7, "centre": "Al6", "centre's_charge": 1.47, "centre's_neighbours": [{"atoms": "Al6–N5", "group": "NH₂(Al), which leaves", "length_ang": 1.951, "bond_order": 0.43, "charge": -1.05, "hydrogen_bonds_accepted": 0}, {"atoms": "Al6–O7", "group": "OH", "length_ang": 1.784, "bond_order": 0.57, "charge": -0.94, "hydrogen_bonds_accepted": 1, "angle_from_the_leaving_atom": 117}, {"atoms": "Al6–O8", "group": "OH", "length_ang": 1.772, "bond_order": 0.64, "charge": -0.98, "hydrogen_bonds_accepted": 0, "angle_from_the_leaving_atom": 117}, {"atoms": "Al6–O9", "group": "OH₂", "length_ang": 1.992, "bond_order": 0.34, "charge": -0.74, "hydrogen_bonds_accepted": 0, "angle_from_the_leaving_atom": 88}, {"atoms": "Al6–N10", "group": "NH₃", "length_ang": 2.044, "bond_order": 0.35, "charge": -0.8, "hydrogen_bonds_accepted": 0, "angle_from_the_leaving_atom": 92}]}, {"point": "saddle 2", "what": "Between the two ends of its descents, Al6–N5 breaks.", "unstable_mode_per_cm": "92i", "that_mode_mostly_changes": ["N5–Al6"], "free_energy_at_25_C_kJ_per_mol": {"ωB97M-V": 38.9, "PBE0-D3(BJ)": 36.9, "r²SCAN-D4": 31.2, "LC-ωPBE-D3(BJ)": 44.5, "ωB97M-V in C-PCM": 26.2}, "energy_without_thermal_terms_by_ωB97M-V_kJ_per_mol": -42.6, "centre": "Al6", "centre's_charge": 1.51, "centre's_neighbours": [{"atoms": "Al6–N5", "group": "NH₂(Al), which leaves", "length_ang": 3.074, "bond_order": 0.1, "charge": -1.07, "hydrogen_bonds_accepted": 0}, {"atoms": "Al6–O7", "group": "OH", "length_ang": 1.747, "bond_order": 0.66, "charge": -0.99, "hydrogen_bonds_accepted": 0, "angle_from_the_leaving_atom": 75}, {"atoms": "Al6–O8", "group": "OH", "length_ang": 1.75, "bond_order": 0.61, "charge": -0.95, "hydrogen_bonds_accepted": 1, "angle_from_the_leaving_atom": 86}, {"atoms": "Al6–O9", "group": "OH", "length_ang": 1.774, "bond_order": 0.55, "charge": -0.92, "hydrogen_bonds_accepted": 1, "angle_from_the_leaving_atom": 79}, {"atoms": "Al6–N10", "group": "NH₃", "length_ang": 1.968, "bond_order": 0.39, "charge": -0.81, "hydrogen_bonds_accepted": 0, "angle_from_the_leaving_atom": 174}]}, {"point": "the products' complex", "molecules": "2 AlH₈NO₄ + H₂O", "free_energy_at_25_C_kJ_per_mol": {"ωB97M-V": -55.5, "PBE0-D3(BJ)": -45.9, "r²SCAN-D4": -64.0, "LC-ωPBE-D3(BJ)": -49.8, "ωB97M-V in C-PCM": -64.8}, "energy_without_thermal_terms_by_ωB97M-V_kJ_per_mol": -144.4, "centre": "Al6", "centre's_charge": 1.47, "centre's_neighbours": [{"atoms": "Al6–N5", "group": "NH₃(Al), which leaves", "length_ang": 6.646, "bond_order": 0, "charge": -0.8, "hydrogen_bonds_accepted": 0}, {"atoms": "Al6–O7", "group": "OH", "length_ang": 1.78, "bond_order": 0.61, "charge": -1.0, "hydrogen_bonds_accepted": 0}, {"atoms": "Al6–O8", "group": "OH", "length_ang": 1.798, "bond_order": 0.54, "charge": -0.93, "hydrogen_bonds_accepted": 1}, {"atoms": "Al6–O9", "group": "OH₂", "length_ang": 1.977, "bond_order": 0.35, "charge": -0.74, "hydrogen_bonds_accepted": 0}, {"atoms": "Al6–N10", "group": "NH₃", "length_ang": 2.068, "bond_order": 0.34, "charge": -0.8, "hydrogen_bonds_accepted": 0}, {"atoms": "Al6–O12", "group": "OH", "length_ang": 1.798, "bond_order": 0.55, "charge": -0.94, "hydrogen_bonds_accepted": 1}]}], "barrier": {"at_25_C_kJ_per_mol": {"ωB97M-V": 60.2, "PBE0-D3(BJ)": 64.4, "r²SCAN-D4": 59.1, "LC-ωPBE-D3(BJ)": 65.3, "ωB97M-V in C-PCM": 53.5}, "range_over_the_methods_kJ_per_mol": 11.8, "that_range_as_percent_of_ωB97M-V's_barrier": 20, "by_ωB97M-V_it_runs": "from the reactants' complex to saddle 2", "its_parts_by_ωB97M-V_kJ_per_mol": {"energy_in_a_vacuum": 6.3, "the_continuum": 56.2, "zero_point_energy": -4.6, "thermal_enthalpy": -2.1, "minus_T_times_entropy": 4.3}, "the_same_rise_by_the_structures'_B3LYP-D4_kJ_per_mol": 67.6}, "rates": [{"celsius": 25, "barrier_by_ωB97M-V_kJ_per_mol": 60.2, "log10_of_the_rate_per_second_with_1_mol_per_L_of_etchant": {"ωB97M-V": 2.3, "PBE0-D3(BJ)": 1.5, "r²SCAN-D4": 2.4, "LC-ωPBE-D3(BJ)": 1.4, "ωB97M-V in C-PCM": 3.4}}, {"celsius": 80, "barrier_by_ωB97M-V_kJ_per_mol": 61.0, "log10_of_the_rate_per_second_with_1_mol_per_L_of_etchant": {"ωB97M-V": 3.8, "PBE0-D3(BJ)": 3.2, "r²SCAN-D4": 4.0, "LC-ωPBE-D3(BJ)": 3.1, "ωB97M-V in C-PCM": 4.8}}], "net_reaction": {"about": "That bond's reaction with the neutral reagent, between separate molecules in the continuum with no explicit water, each at 1 mol/L but for water, which is pure. The form of [OH][Al]([OH])(<-[OH2])[NH][Al]([OH])([OH])<-[OH2] that is used has NH₂(Al)(Al) and OH(Al) in place of the named form's NH(Al)(Al) and OH₂(Al), since none was found that is clearly lower by ωB97M-V. The form of [NH2][Al]([OH])([OH])<-[OH2] that is used has NH₃(Al) and OH(Al) in place of the named form's NH₂(Al) and OH₂(Al), since none was found that is clearly lower by ωB97M-V. Against eight measured equilibria, ωB97M-V's net reactions are 28 kJ/mol (109%) too favourable for the four in which HF replaces a borate's OH, and 6 (47%) off on average for the rest.", "smiles": "N + [OH][Al]([OH])(<-[OH2])[NH][Al]([OH])([OH])<-[OH2] >> [NH2][Al]([OH])([OH])<-[OH2] + [NH2][Al]([OH])([OH])<-[OH2]", "free_energy_at_25_C_kJ_per_mol": {"ωB97M-V": -60.7, "PBE0-D3(BJ)": -56.4, "r²SCAN-D4": -57.5, "LC-ωPBE-D3(BJ)": -60.5, "CCSD(T)": -63.9, "ωB97M-V in C-PCM": -54.9}, "energy_without_thermal_terms_by_ωB97M-V_kJ_per_mol": -52.5}, "starts_in_the_search": 10656, "series": ["M(OH)₂(H₂O)–NHM(OH)₂(H₂O), in which what changes is the element M", "Al(OH)₂(H₂O)–NHAl(OH)₂(H₂O) with each etchant"], "structures_ang": {"the separate cluster": ["O 1.614 1.136 1.628", "Al 1.517 0.508 0.015", "O 2.827 0.975 -1.020", "O 1.413 -1.341 0.063", "N -0.236 0.937 -0.591", "Al -1.730 -0.054 0.120", "O -2.126 0.526 1.719", "O -3.175 0.139 -0.840", "O -1.031 -1.698 0.063", "H 2.448 1.080 2.113", "H 1.915 -1.864 -0.584", "H -0.255 0.839 -1.614", "H 0.401 -1.661 0.070", "H -0.409 1.936 -0.425", "H -1.412 0.585 2.367", "H -3.188 -0.247 -1.725", "H -1.440 -2.419 0.561", "H 2.867 0.623 -1.920"], "the reactants' complex": ["O -0.753 2.422 -0.352", "Al 0.534 1.572 0.505", "O 2.019 1.407 -0.432", "O 0.956 2.239 2.081", "N -0.219 -0.137 0.917", "Al -0.081 -1.618 -0.293", "O 1.325 -2.500 0.292", "O 0.023 -1.054 -1.959", "O -1.601 -2.516 -0.267", "N -2.067 0.792 -2.169", "O -3.766 -0.941 -0.661", "O 2.550 0.270 3.242", "O 3.359 -0.708 0.724", "H -0.585 3.331 -0.634", "H 1.934 1.279 -1.387", "H 1.413 3.090 2.104", "H -1.216 0.006 1.117", "H 0.181 -0.436 1.814", "H 1.604 -3.283 -0.203", "H 0.846 -0.622 -2.227", "H -1.672 1.533 -1.539", "H -1.759 -3.105 0.483", "H -2.837 0.292 -1.677", "H -1.298 0.098 -2.322", "H -2.396 1.190 -3.051", "H -4.029 -0.583 0.201", "H -2.998 -1.545 -0.466", "H 2.891 -0.131 2.410", "H 1.985 1.009 2.917", "H 2.690 -1.420 0.576", "H 2.965 0.069 0.256"], "saddle 1": ["O -0.075 0.091 -2.769", "Al 1.228 -0.504 -1.744", "O 1.078 -2.249 -1.528", "O 2.853 -0.178 -2.317", "N 0.920 0.423 -0.092", "Al -0.355 -0.174 1.195", "O 0.199 -1.547 2.111", "O -1.100 1.208 1.982", "O -1.775 -0.839 0.249", "N 2.063 0.659 3.027", "O -1.914 2.931 0.040", "O -1.283 -3.161 -0.786", "O -2.396 0.787 -1.635", "H -0.104 -0.177 -3.697", "H 1.803 -2.716 -1.091", "H 3.112 0.744 -2.446", "H -0.374 -2.893 -1.120", "H 0.694 1.396 -0.330", "H 0.955 -1.266 2.652", "H -0.583 1.689 2.641", "H -2.114 -0.224 -0.499", "H -1.661 -1.766 -0.153", "H 2.033 1.634 2.719", "H 1.922 0.677 4.040", "H 3.026 0.345 2.878", "H 1.820 0.485 0.397", "H -2.721 3.383 0.328", "H -1.805 -3.362 -1.577", "H -1.646 2.358 0.806", "H -1.552 0.611 -2.137", "H -2.248 1.632 -1.145"], "intermediate 1": ["O -1.498 2.327 -2.489", "Al 1.058 -0.204 -1.449", "O 2.714 -0.750 -1.230", "O 0.803 0.959 -2.749", "N 0.443 0.729 0.104", "Al -0.396 -0.282 1.547", "O 0.182 -1.948 1.817", "O -1.643 0.541 2.498", "O -1.728 -0.951 0.226", "N 1.017 0.347 2.883", "O -3.201 0.999 -0.844", "O 0.015 -1.618 -1.654", "O 2.830 -2.190 1.149", "H -1.873 2.473 -3.370", "H -0.296 -2.649 1.355", "H 0.994 0.685 -3.657", "H 0.402 -2.489 -1.485", "H -0.257 1.408 -0.216", "H 0.848 -0.054 3.810", "H -2.554 0.461 2.187", "H 2.858 -1.683 0.304", "H -1.218 -1.336 -0.545", "H 1.965 0.062 2.617", "H 1.039 1.363 3.010", "H 3.418 -0.088 -1.274", "H 1.214 1.309 0.452", "H -2.590 1.499 -1.448", "H -0.652 1.822 -2.642", "H -3.457 1.637 -0.160", "H -2.315 -0.239 -0.164", "H 1.879 -2.137 1.417"], "saddle 2": ["O -1.753 0.510 0.022", "Al -1.374 -0.341 1.616", "O -2.889 -0.885 2.308", "O -0.457 -1.783 1.127", "N -0.277 0.848 2.456", "Al 1.641 1.387 0.114", "O 2.414 2.089 1.515", "O 1.592 -0.339 -0.167", "O 0.157 2.143 -0.498", "N 2.976 1.865 -1.250", "O -1.931 -0.981 -2.102", "O 0.740 -0.727 -2.701", "O -1.784 -3.319 -0.650", "H -1.885 -0.061 -0.811", "H -0.108 -2.338 1.839", "H -1.300 -2.808 0.054", "H -0.637 1.778 2.671", "H 0.955 -0.903 0.321", "H 1.880 1.961 2.314", "H 0.223 0.521 3.284", "H 3.895 1.451 -1.060", "H -0.034 3.050 -0.222", "H 2.700 1.544 -2.184", "H 3.124 2.877 -1.322", "H -1.051 1.215 -0.222", "H -0.991 -0.911 -2.405", "H -1.978 -1.876 -1.684", "H 1.147 -1.535 -3.045", "H 1.100 -0.622 -1.777", "H -3.477 -0.222 2.693", "H -2.618 -3.589 -0.237"], "the products' complex": ["O -0.287 3.150 -1.236", "Al -1.406 1.761 -1.175", "O -0.848 0.173 -1.833", "O -3.072 1.907 -0.550", "N -2.125 2.341 -3.019", "Al 1.724 -1.492 0.811", "O 2.960 -2.552 0.093", "O 1.706 0.280 0.509", "O 0.552 -1.658 -0.773", "N 2.962 -1.281 2.454", "O -1.913 -0.938 1.677", "O 0.407 -2.210 1.803", "O -0.726 1.212 0.587", "H 0.275 3.269 -0.459", "H -0.948 -0.006 -2.777", "H -0.014 -0.893 -1.175", "H -2.861 1.724 -3.375", "H -2.535 3.278 -2.972", "H -1.402 2.381 -3.743", "H -1.230 0.455 0.996", "H 2.291 0.830 1.046", "H 0.005 -2.457 -0.804", "H 3.863 -0.864 2.205", "H 3.179 -2.184 2.886", "H 0.237 0.896 0.567", "H -2.464 -1.389 1.020", "H -3.196 1.727 0.390", "H -1.067 -1.477 1.728", "H 2.764 -2.865 -0.799", "H 2.567 -0.694 3.195", "H 0.603 -2.424 2.724"]}, "run_times": ["search by a learned potential (OrbMol-v2) plus a model of solvation (31 atoms): 744 s on 32 vCPUs (AMD EPYC).", "convergence of saddles, with the descents to their ends, by B3LYP-D4 in C-PCM water, in PySCF, 3 runs (31 atoms): 416 to 924 s each on 16 vCPUs (AMD EPYC, Intel Xeon).", "relaxation of the lowest candidates by B3LYP-D4 in C-PCM water, in PySCF, 5 runs (31 atoms): 180 to 863 s each on 16 vCPUs (AMD EPYC, Intel Xeon).", "search by a learned potential (OrbMol-v2) plus a model of solvation, 10 runs (11 to 31 atoms): 48 to 963 s each on 16 vCPUs (AMD EPYC).", "vibrations by B3LYP-D4 in C-PCM water, in PySCF, 7 runs (31 atoms): 739 to 1,208 s each on 32 vCPUs (AMD EPYC, Intel Xeon).", "def2-TZVPD single points in PySCF, in four functionals in SMD water, and in ωB97M-V also in C-PCM and a vacuum, 8 runs (31 atoms): 654 to 994 s each on 8 vCPUs (AMD EPYC, Intel Xeon).", "relaxation of the lowest candidates by B3LYP-D4 in C-PCM water, in PySCF (18 atoms): 235 s on 8 vCPUs (Intel Xeon).", "vibrations by B3LYP-D4 in C-PCM water, in PySCF (18 atoms): 231 s on 16 vCPUs (AMD EPYC).", "relaxation of the lowest candidates by B3LYP-D4 in C-PCM water, in PySCF, 3 runs (4 to 13 atoms): 19 to 121 s each on 4 vCPUs (AMD EPYC, Intel Xeon).", "vibrations by B3LYP-D4 in C-PCM water, in PySCF, 3 runs (4 to 13 atoms): 12 to 175 s each on 4 vCPUs (AMD EPYC, Intel Xeon).", "search by a learned potential (OrbMol-v2) plus a model of solvation (4 atoms): 14 s on 4 vCPUs (AMD EPYC).", "def2-TZVPD single points in PySCF, in four functionals in SMD water, and in ωB97M-V also in C-PCM and a vacuum, 4 runs (4 to 18 atoms): 14 to 391 s each on 4 vCPUs (AMD EPYC, Intel Xeon)."]}